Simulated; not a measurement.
{"fragment": "CH3C(CH3)OH", "formula": "C3H7O", "face": "Cu(111)", "about": "Part of a network of reactions for the thermal atomic layer deposition of Cu on itself. The slab was cut from the crystal at rev-vdW-DF2's lattice (a = 3.608 Å), and is 6.2 Å thick, with its lowest 50% of atoms held. In rev-vdW-DF2's tests of this slab with Cl, CO and an adatom, a finer k-mesh than the energies' moved an energy of adsorption by up to 0.02 eV (1.4%), a wider cell (where the site was the same) by 0.03 eV (2.2%), and more held layers by 0.04 eV (3.0%), where the percentages are of those energies' mean size.", "method": "Plane-wave PAW DFT. rev-vdW-DF2 made the structures and vibrations, from starts that learned potentials proposed, and r²SCAN+rVV10, optB88-vdW and RPBE are single points on those structures. optB88-vdW is close kin to rev-vdW-DF2, so their agreement shows little, and RPBE has no dispersion, so it binds large fragments too weakly. A star marks what is adsorbed. Each fragment is alone in its cell on a clean face, where a film that grows is crowded and rough. Energies are electronic, with no zero-point energy unless they say so. The slab is Cu64, with its lowest 32 atoms held, in a cell of 0.90 nm² by 22.5 Å, with a dipole correction. Its k-mesh is 2×2 shifted for structures and 4×4 shifted for energies, which are extrapolated from a Gaussian smearing of 0.2 eV. Each energy had a search for lower electronic states. rev-vdW-DF2's also tested for a magnet, and the other methods have spin only where it found one. Free molecules and solids were relaxed in rev-vdW-DF2 too, in cells and meshes of their own, and each method has one cutoff for them and the slab. Atoms count as bonded within 1.22 times the sum of their covalent radii plus 0.1 Å, and hollows of different stacking aren't told apart. Wavenumbers are with the slab held still, so by the reduced mass the stretch of a bond to one of its atoms is too low, by up to about half where that atom is much the lighter.", "search": "The learned potential PET-MAD relaxed 112 starts, which were made by docking it at random sites. It then tried 64 changes to the lowest. Another learned potential relaxed 144 more starts. DFT relaxed 3 of the proposed structures.", "known_errors": ["Against 9 binding energies of H, O and small molecules on Ru, Rh and Ir, derived from measurements, the mean absolute error was 0.33 eV (29% of the mean size) in rev-vdW-DF2, 0.49 (43%) in r²SCAN+rVV10, 0.33 (29%) in optB88-vdW and 0.29 (25%) in RPBE. In rev-vdW-DF2, all of them were too strong. RPBE's error is mostly that of NH₃ and two alkanes, which it binds too weakly or not at all. In rev-vdW-DF2, 7 differences between them of over 0.2 eV (0.61 on average) were 25% off, and 100% had the right sign. So rev-vdW-DF2 missed our pass mark (0.2 eV and 25%, with differences under 50% off and 85% right in sign). Trends between faces are barely tested. No measured case had a halogen, a precursor or a large ligand, or was on Mo or a compound.", "A random 75 early fragments were searched again, about three times as hard and from another seed. In rev-vdW-DF2 that found a state over 0.1 eV lower (3% of a mean formation energy) in 6 of them, by at most 0.8 eV. The larger ones among them had had about 50 to 65 starts on PET-MAD, where later ones have 112."], "formation_energy_eV": {"reaction": "3 CH4(g) + H2O(g) → CH3C(CH3)OH* + 3.5 H2(g)", "rev-vdW-DF2": 2.76, "r²SCAN+rVV10": 2.83, "optB88-vdW": 2.67, "RPBE": 4.19, "range": "1.52 eV, 49% of their mean size (0.16 eV without RPBE)", "signs": "agree"}, "in_rev-vdW-DF2": {"bonded": "C to 1 Cu; O to 1 Cu", "bonds_to_the_slab_Å": {"C5–Cu(s)": [2.06], "O10–Cu(s)": [2.22]}, "own_bonds_Å": {"C1–C5": 1.52, "C5–C6": 1.52, "C5–O10": 1.47}, "bader_charge_e": -0.2, "bader_charges_e": {"C1": 0.03, "C5": 0.24, "C6": 0.01, "O10": -1.03}, "work_function_eV": {"clean": 5.02, "with_it": 4.42}, "d_band_centre_of_the_bonded_atoms_when_clean_eV": -2.44, "largest_move_of_a_slab_atom_Å": 0.2, "wavenumbers_cm-1": "47 67 79 182 194 200 270 304 370 409 449 501 720 890 907 964 1041 1063 1120 1266 1339 1351 1399 1408 1423 1430 2866 2872 2933 2956 3003 3008 3553", "structure_Å": "C1 0.00 0.00 2.83; H2 0.10 -0.28 3.90; H3 0.98 -0.15 2.35; H4 -0.25 1.07 2.76; C5 -1.08 -0.85 2.18; C6 -2.37 -0.78 2.97; H7 -3.15 -1.44 2.56; H8 -2.77 0.24 2.97; H9 -2.18 -1.08 4.03; O10 -0.56 -2.23 2.21; H11 -1.32 -2.84 2.33; Cu(s) -1.37 -0.40 0.20; Cu(s) -0.09 -2.64 0.08"}, "run_times": ["a search for a fragment's poses with the learned potential PET-MAD (75 atoms): 481 s on 16 vCPUs (AMD EPYC).", "relaxations with a learned potential, and not DFT (75 atoms): 16 s on one shared H100.", "rev-vdW-DF2 relaxation of a slab, 4 runs (64 to 75 atoms): 33 to 144 s each on 16 vCPUs (AMD EPYC, Intel Xeon).", "rev-vdW-DF2 single point on a slab, with a search for lower electronic states, 3 runs (64 to 75 atoms): 61 to 502 s each on 16 vCPUs (AMD EPYC, Intel Xeon).", "r²SCAN+rVV10 single point on a slab, with a search for lower electronic states, 2 runs (64 to 75 atoms): 156 to 304 s each on 16 vCPUs (AMD EPYC, Intel Xeon).", "optB88-vdW single point on a slab, with a search for lower electronic states, 2 runs (64 to 75 atoms): 51 to 155 s each on 16 vCPUs (AMD EPYC, Intel Xeon).", "RPBE single point on a slab, with a search for lower electronic states, 2 runs (64 to 75 atoms): 42 to 94 s each on 16 vCPUs (AMD EPYC, Intel Xeon).", "rev-vdW-DF2 force constants of an adsorbate by finite differences in the DFT code, 2 runs (75 atoms): 584 to 1,035 s each on 16 vCPUs (AMD EPYC, Intel Xeon)."]}